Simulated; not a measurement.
{"formula": "IrAs2", "space_group": "P2_1/c", "property": "relaxed structure and ground state", "method": {"name": "r²SCAN+rVV10", "program": "dft", "spin_orbit_shift_from": {"band gap": "r²SCAN+rVV10+SOC", "formation energy": "r²SCAN+rVV10+SOC"}, "in_general": "The crystal is relaxed with density functional theory in a plane-wave PAW code, using r²SCAN+rVV10, with spin. That is r²SCAN, a meta-GGA functional, with the nonlocal rVV10 term for dispersion forces. DFT starts from a learned potential's guess (PET-MAD or PET-OMat) where that lies near the starting structure, and from the starting structure too where the guess goes far. A few collinear magnetic orders are tried wherever a moment survives, and the relaxation keeps the starting symmetry unless such an order lowers it. All this is at 0 K, for perfectly ordered crystals, without zero-point energy, spin–orbit coupling or a Hubbard U."}, "structure": {"cell": {"a": 6.071, "b": 6.082, "c": 6.172, "beta": 112.98}, "sites": [["Ir", "4e", 0.2275, 0.0003, 0.2082], ["As", "4e", 0.1618, 0.1292, 0.8156], ["As", "4e", 0.3455, 0.6259, 0.1262]], "relaxed_in": "r²SCAN+rVV10", "starting_structure": "a measured one from the Crystallography Open Database", "before_relaxation": {"space_group": "P2_1/c", "cell": {"a": 6.055, "b": 6.072, "c": 6.159, "beta": 113.2}, "sites": [["Ir", "4e", 0.218, 0, 0.207], ["As", "4e", 0.162, 0.134, 0.818], ["As", "4e", 0.349, 0.625, 0.13]]}}, "values": {"volume_Å3_per_atom": 17.48, "density_g_per_cm3": 10.83, "formation_energy_eV_per_atom": -0.557, "cohesive_energy_eV_per_atom": 5.13, "band_gap_eV": 0.92, "least_direct_gap_eV": 1.23, "formation_energy_with_spin_orbit_eV_per_atom": -0.548, "band_gap_with_spin_orbit_eV": 0.89, "magnetic_order": "none"}, "measured": ["Measured at an unlisted temperature: a = 6.055 Å, b = 6.072 Å, c = 6.159 Å and β = 113.20° (Acta Chemica Scandinavica, 1971; COD 9009907). The relaxed volume is 0.8% larger. In the measured cell, the relaxed fractional coordinates put every atom within 0.06 Å of its measured place."], "notes_on_the_results": {"notes": ["Relaxed IrAs₂: space group P2_1/c, 12 atoms in the primitive cell, 17.48 Å³ per atom, 10.83 g/cm³", "Neighbours: Ir has 6 As at 2.43 to 2.51 Å and 1 Ir at 2.95 Å [IrAs₆ octahedron, angles 81 to 105°]. As1 has 3 Ir (2 at 2.43 and 1 at 2.44 Å) and 1 As at 2.46 Å. As2 has 1 As at 2.46 Å and 3 Ir (1 at 2.50 and 2 at 2.51 Å).", "Formation energy: −0.557 eV per atom, from fcc Ir (space group Fm-3m) and grey As (space group R-3m).", "Magnetism: no moments survive from a start with parallel spins.", "Band gap (r²SCAN+rVV10): 0.92 eV, indirect, from the zone-boundary point k = (0.5, 0, 0) to Γ. The least direct gap is 1.23 eV, at a point near k = (0.43, 0.48, −0.54). Here k is in the reciprocal axes of the conventional cell.", "Band gap in r²SCAN+rVV10, with spin–orbit coupling: 0.89 eV, against 0.92 eV without it. With it the least direct gap is 1.21 eV.", "In r²SCAN+rVV10 the coupling raises the formation energy by 0.009 eV per atom, to −0.548."]}, "run_times": {"this_calculation": ["r²SCAN+rVV10 single point, 2 runs (12 atoms): 15 s (60 k-points) and 31 s (48 k-points, spin-polarised) on 4 vCPUs (Intel Xeon).", "r²SCAN+rVV10 single point (12 atoms, 180 k-points): 12 s on 16 vCPUs (AMD EPYC).", "r²SCAN+rVV10 relaxation (12 atoms, 96 k-points, 8 steps): 13 s on 16 vCPUs (Intel Xeon).", "r²SCAN+rVV10 single point with band energies, 5 runs (12 atoms, 5×5×5 k-mesh): from 7 s (bands at 26 k-points) to 12 s (bands at 61 k-points) on 16 vCPUs, summing to 46 s.", "r²SCAN+rVV10+SOC single point with band energies (12 atoms, 60 k-points, bands at 15 k-points): 17 s on 16 vCPUs (Intel Xeon).", "Together these used 27 vCPU-minutes."]}}